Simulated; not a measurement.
{"formula": "SrLa3VO8", "space_group": "Cmcm", "property": "large polarons", "method": {"name": "r²SCAN, by Fröhlich's model and Feynman's solution of it, from the band masses, the Born charges and the vibrations at Γ", "program": "dft", "known_error": "In our tests on six simple semiconductors and halides, the electrons' coupling lay within 20% of the value that follows from measurements in five (listed by Devreese, arXiv:cond-mat/0004497) and was half of it in CuCl (whose measured phonon we took from memory), and holes, edges of d or f bands and compounds of Pb, Bi or Po weren't tested."}, "notes": ["Masses are in electron masses, at the polar phonons' energy from each band edge, and α is the Fröhlich coupling. The model leaves out short-range forces, which can trap a carrier whatever its α.", "Here k is in the reciprocal vectors of the cell that is given.", "The remaining notes are on the crystal's structure and ground state.", "In our tests on thirteen oxides of pentavalent V, the gap in r²SCAN was from 13% narrower than the measured one to 30% wider, and more often wider."], "caution": "Some of these results are doubtful; see the notes after them.", "structure": {"cell": {"a": 5.924, "b": 18.389, "c": 7.742}, "sites": [["Sr", "4c", 0, 0.218, 0.25], ["La", "4c", 0, 0.0147, 0.25], ["La", "8f", 0, 0.3978, 0.5156], ["V", "4c", 0, 0.8038, 0.25], ["O", "8e", 0.2565, 0, 0], ["O", "8f", 0, 0.2499, 0.5714], ["O", "8g", 0.2446, 0.8557, 0.25], ["O", "8g", 0.25, 0.617, 0.25]], "relaxed_in": "r²SCAN", "starting_structure": "a guess, made by putting other elements into another crystal's structure, and relaxing or resizing it with learned potentials"}, "values": {"electron_frohlich_coupling": null, "electron_polaron_binding_meV": null, "electron_polaron_mass_m_e": null, "hole_frohlich_coupling": null, "hole_polaron_binding_meV": null, "hole_polaron_mass_m_e": null, "mean_longitudinal_polar_phonon_meV": null}, "ground_state": {"method": "r²SCAN", "program": "dft", "energy_above_hull_meV_per_atom": 0, "magnetic_order": "none"}, "notes_on_the_results": {"notes": ["A vibration at Γ is imaginary, at 34i cm⁻¹, so the crystal would distort. That vibration's kinetic energy is 87% O and 11% Sr.", "ε∞ is 3.91. What follows is for the undistorted crystal, and leaves out any vibration that stays imaginary with the long wave's own field. By the others, 1/ε∞ − 1/ε₀, as a mean over directions, is 0.190. The longitudinal polar modes that screen most lie between 19 and 105 meV. One mean stands for them only roughly. Of all this, only ε∞ counts as a value.", "Electrons, at Γ: the conductivity mass is 4.2, and α uses ⟨√m⟩² = 5.2, over 2 bands. Summed over the polar modes, α is 7.29, and with a mean phonon of 52 meV the length √(ħ/2mω) is 3.7 Å. The polaron is bound by 447 meV, and its mass is 230. With the band's anisotropy, the coupling is taken to add to the polaron's mass as α = 8.81 would in a round band. The bands' mixing, which is left out, would make the polaron heavier. By direction and band, the masses run from about 2.5 to 33 or more, so one mass stands for them only roughly. The polaron's binding and mass are unsure, since so strongly coupled a carrier may well trap itself and hop, which a large polaron's model doesn't describe. None of these numbers for the electrons counts as a value, since the crystal would distort.", "Holes, at the zone-boundary point k = (0, 1, 0): the conductivity mass is 2.8, and α uses ⟨√m⟩² = 4.8. Summed over the polar modes, α is 6.90, and with a mean phonon of 52 meV the length √(ħ/2mω) is 3.9 Å. The polaron is bound by 418 meV, and its mass is 930. With the band's anisotropy, the coupling is taken to add to the polaron's mass as α = 12.40 would in a round band. By direction and band, the masses run from about 0.86 to 21 or more, so one mass stands for them only roughly. The polaron's binding and mass are unsure, since so strongly coupled a carrier may well trap itself and hop, which a large polaron's model doesn't describe. None of these numbers for the holes counts as a value, since the crystal would distort."]}, "run_times": {"this_property": ["r²SCAN DFPT Γ-point phonons, permittivity and Born charges with their ground state (26 atoms, 48 k-points, further k-points of its own for the field's response): 52 s on 16 vCPUs (AMD EPYC).", "r²SCAN single point with band energies, 3 runs (26 atoms, 24 k-points): from 10 s to 19 s (both of those: bands at 56 k-points) on 16 vCPUs, summing to 47 s.", "r²SCAN single point with band energies (26 atoms, 24 k-points, bands at 9 k-points): 32 s on 4 vCPUs (Intel Xeon).", "Together these used 29 vCPU-minutes."]}}